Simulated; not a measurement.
{"formula": "La6Bi2SbTe3", "space_group": "C2/m", "property": "Mössbauer parameters", "of": {"nucleus": "121Sb"}, "method": {"name": "r²SCAN+rVV10", "program": "dft", "known_error": "In our tests its isomer shifts missed 16 measured ones by 0.5 mm/s on average, and its quadrupole couplings missed 83 measured ones of various elements, three of them Sb's, by 10% in the median."}, "notes": ["The parameters are for atoms at rest. Velocities are for the γ ray of 37.13 keV. The coupling is eQVzz, for the ground level's tabulated quadrupole moment Q of −543 mb (Stone, IAEA, INDC(NDS)-0833, 2021).", "The isomer shift is against InSb, from the density at the nucleus by a straight line that is fitted to the measured shifts of 16 sites. In our tests that line put InSb itself at +0.47 mm/s, and not at zero. How well it ranks similar crystals hasn't been tested.", "Spin–orbit coupling is left out, which can move the gradients at and beside Bi, Sb and Te. In our tests it moved some heavy elements' by next to nothing, and Bi's in Bi₂Se₃ by over half."], "caution": "Some of these results are doubtful; see the notes after them.", "structure": {"cell": {"a": 20.107, "b": 4.627, "c": 9.22, "beta": 103.03}, "sites": [["La", "4i", 0.1641, 0, 0.083], ["La", "4i", 0.1669, 0, 0.5825], ["La", "4i", 0.4999, 0, 0.2436], ["Bi", "4i", 0.3334, 0, 0.6664], ["Sb", "2a", 0, 0, 0], ["Te", "2c", 0, 0, 0.5], ["Te", "4i", 0.3324, 0, 0.1663]], "relaxed_in": "r²SCAN+rVV10", "starting_structure": "a calculated one from the Alexandria database"}, "values": {"sites": {"Sb": {"isomer_shift_mm_per_s": 1.22, "quadrupole_coupling_mm_per_s": -0.66, "Vzz_1e21_V_per_m2": 1.51, "asymmetry": 0.3, "Vzz_axis": "at 62° to its shortest bond (to La)"}}}, "ground_state": {"method": "r²SCAN+rVV10", "program": "dft", "energy_above_hull_meV_per_atom": 2, "magnetic_order": "none"}, "notes_on_the_results": {"notes": ["At Sb, a coarser mesh of k-points changes the quadrupole coupling by 0.12 mm/s.", "By Löwdin's projections, Sb's valence shell holds 1.52 s and 3.89 p electrons, of which the p orbital along the axis of Vzz holds 1.30 electrons, and the two across it 1.29 each on average. These counts move charge from anions to cations, so they compare only between sites with like neighbours, and to about 0.03 electron. In our tests an imbalance of under 0.2 electron followed the gradient poorly. In a few test crystals an s electron was worth about −19 mm/s of shift, and a p electron +1."]}, "run_times": {"this_property": ["r²SCAN+rVV10 single point with electric field gradients, 2 runs (12 atoms): 16 s (240 k-points) and 37 s (540 k-points) on 16 vCPUs (AMD EPYC).", "r²SCAN+rVV10 single point (12 atoms, 240 k-points): 35 s on 16 vCPUs (AMD EPYC).", "Together these used 23 vCPU-minutes."]}}